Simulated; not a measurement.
{"material": "amorphous Al₀.₈La₀.₂O₁.₅ on 4H-SiC", "family": "amorphous insulators on GaN and silicon carbide", "design": {"channel": "4H-SiC", "host": "Al", "guest": "La", "share": 0.2, "nitrogen": 0}, "what": "one periodic stack of amorphous Al₀.₈La₀.₂O₁.₅ and 4H-SiC(0001), with two interfaces", "formula": "Al35La9C120H24O78Si120", "method": "Quenched from the melt with the learned potential PET-MAD, and partly relaxed in r²SCAN with the channel's inner planes held. The barriers use this stack's line-up, HSE06 edges for the channel, and dielectric-dependent PBE0 edges for the vibrating glass. The channel is two mirrored halves, whose backs are capped with hydrogen and face each other across a gap.", "check_against_measurements": {"summary": "Barriers for holes were compared with 18 photoemission values from three groups, mostly of simple oxides on GaN. A change of insulator within one group's values was 0.63 eV off, against 1.03 eV for predicting no change, but among the metal oxides alone it was hardly better than predicting no change. Barriers for electrons failed the same check (1.6 eV off, no better than no change), and oxynitrides, the interface's own dipole and the other properties are unchecked.", "properties": {"barrier for holes": {"bar": "missed, with an error in a change of 0.63 eV, where 0.5 was allowed and predicting no change gives 1.03", "least_change_taken_as_resolved": "0.65 eV"}}, "failed": {"barrier for electrons": "an error in a change of 1.63 eV, against a bar of 0.50 and 1.60 for predicting no change"}}, "known_limit": "Against 12 measured cases on GaN and SiC, ten of this method's conduction edges were within about 0.8 eV, as often high as low. MgO's was about 3 eV too low, and that of an oxide of Al and Ti 1.5 eV too high. So a change in the barrier for electrons between insulators was no better than predicting none.", "caveats": ["By our own rule, a cell is partly crystallised if its cations' strongest Bragg peak is over half a perfect crystal's. Glassy ones have 0.15 to 0.4 of it, and some lie between.", "The hybrid's gaps of these glasses can miss those of real films by about 2 eV either way. Silica's is 9.9 eV against a measured 8.9 (Afanas'ev and Stesmans, 2000), and MgO's barriers on GaN are 2.3 eV for holes and 0.1 for electrons, against a measured 1.2 and 2.8 (Supardan and colleagues, 2019)."], "against_photoemission": "This very pair wasn't compared. In the check's Al₂O₃ on 4H-SiC, the insulator's conduction edge over the channel's valence edge is 0.82 eV below one group's measured value, and the barrier for holes is 0.71 eV above one group's measured value. This design may miss by another amount.", "quench_ps": 13.8, "partly_crystallised": false, "strongest_bragg_peak_of_the_cations": 0.217, "barriers_ev": {"electrons": 0.892, "holes": 2.696}, "r2scan_gap_at_one_k_point_ev": 3.085, "largest_force_left_ev_angstrom": 0.076, "structure_from_learned_potential": {"lattice_angstrom": [[9.228, 5.328, 0.0], [-9.228, 5.328, 0.0], [0.0, 0.0, 45.235]], "sites_fractional": [["Si", 0.0029, 0.5012, 0.6061], ["Si", 0.1677, 0.8423, 0.6062], ["Si", 0.9964, 0.0043, 0.6052], ["Si", 0.1672, 0.3371, 0.604], ["Si", 0.3336, 0.6706, 0.6054], ["Si", 0.3317, 0.1724, 0.6061], ["Si", 0.4971, 0.5049, 0.6055], ["Si", 0.662, 0.8352, 0.606], ["Si", 0.4984, 0.0028, 0.6061], ["Si", 0.6698, 0.3413, 0.6071], ["Si", 0.8397, 0.6773, 0.605], ["Si", 0.8348, 0.1691, 0.6059], ["C", 0.1658, 0.6718, 0.593], ["C", 0.3339, 0.0065, 0.5922], ["C", 0.1655, 0.1692, 0.5917], ["C", 0.3326, 0.5033, 0.5905], ["C", 0.4987, 0.8376, 0.5912], ["C", 0.5002, 0.3375, 0.5931], ["C", 0.6676, 0.6693, 0.5926], ["C", 0.8302, 0.0011, 0.5915], ["C", 0.6673, 0.1717, 0.5932], ["C", 0.8375, 0.5066, 0.5924], ["C", 0.0024, 0.8411, 0.5913], ["C", 0.0007, 0.3365, 0.5915], ["Si", 0.1663, 0.6676, 0.5506], ["Si", 0.3334, 0.0011, 0.5503], ["Si", 0.1665, 0.1667, 0.55], ["Si", 0.3333, 0.5006, 0.5496], ["Si", 0.4999, 0.8343, 0.5501], ["Si", 0.5, 0.3338, 0.5506], ["Si", 0.6667, 0.667, 0.5503], ["Si", 0.8323, 0.9999, 0.5501], ["Si", 0.6667, 0.1674, 0.5508], ["Si", 0.8342, 0.5011, 0.5504], ["Si", 0.0004, 0.8346, 0.5498], ["Si", 0.0, 0.334, 0.5499], ["C", 0.1667, 0.5, 0.5364], ["C", 0.3333, 0.8333, 0.5364], ["C", 0.1667, 1.0, 0.5364], ["C", 0.3333, 0.3333, 0.5364], ["C", 0.5, 0.6667, 0.5364], ["C", 0.5, 0.1667, 0.5364], ["C", 0.6667, 0.5, 0.5364], ["C", 0.8333, 0.8333, 0.5364], ["C", 0.6667, 1.0, 0.5364], ["C", 0.8333, 0.3333, 0.5364], ["C", 0.0, 0.6667, 0.5364], ["C", 0.0, 0.1667, 0.5364], ["Si", 0.1667, 0.5, 0.4945], ["Si", 0.3333, 0.8333, 0.4945], ["Si", 0.1667, 1.0, 0.4945], ["Si", 0.3333, 0.3333, 0.4945], ["Si", 0.5, 0.6667, 0.4945], ["Si", 0.5, 0.1667, 0.4945], ["Si", 0.6667, 0.5, 0.4945], ["Si", 0.8333, 0.8333, 0.4945], ["Si", 0.6667, 1.0, 0.4945], ["Si", 0.8333, 0.3333, 0.4945], ["Si", 0.0, 0.6667, 0.4945], ["Si", 0.0, 0.1667, 0.4945], ["C", 0.1667, 0.6667, 0.4806], ["C", 0.3333, 0.0, 0.4806], ["C", 0.1667, 0.1667, 0.4806], ["C", 0.3333, 0.5, 0.4806], ["C", 0.5, 0.8333, 0.4806], ["C", 0.5, 0.3333, 0.4806], ["C", 0.6667, 0.6667, 0.4806], ["C", 0.8333, 0.0, 0.4806], ["C", 0.6667, 0.1667, 0.4806], ["C", 0.8333, 0.5, 0.4806], ["C", 0.0, 0.8333, 0.4806], ["C", 0.0, 0.3333, 0.4806], ["Si", 0.1667, 0.6667, 0.4388], ["Si", 0.3333, 0.0, 0.4388], ["Si", 0.1667, 0.1667, 0.4388], ["Si", 0.3333, 0.5, 0.4388], ["Si", 0.5, 0.8333, 0.4388], ["Si", 0.5, 0.3333, 0.4388], ["Si", 0.6667, 0.6667, 0.4388], ["Si", 0.8333, 0.0, 0.4388], ["Si", 0.6667, 0.1667, 0.4388], ["Si", 0.8333, 0.5, 0.4388], ["Si", 0.0, 0.8333, 0.4388], ["Si", 0.0, 0.3333, 0.4388], ["C", 1.0, 0.5, 0.425], ["C", 0.1667, 0.8333, 0.425], ["C", 0.0, 0.0, 0.425], ["C", 0.1667, 0.3333, 0.425], ["C", 0.3333, 0.6667, 0.425], ["C", 0.3333, 0.1667, 0.425], ["C", 0.5, 0.5, 0.425], ["C", 0.6667, 0.8333, 0.425], ["C", 0.5, 1.0, 0.425], ["C", 0.6667, 0.3333, 0.425], ["C", 0.8333, 0.6667, 0.425], ["C", 0.8333, 0.1667, 0.425], ["Si", 1.0, 0.5, 0.3832], ["Si", 0.1667, 0.8333, 0.3832], ["Si", 0.0, 0.0, 0.3832], ["Si", 0.1667, 0.3333, 0.3832], ["Si", 0.3333, 0.6667, 0.3832], ["Si", 0.3333, 0.1667, 0.3832], ["Si", 0.5, 0.5, 0.3832], ["Si", 0.6667, 0.8333, 0.3832], ["Si", 0.5, 1.0, 0.3832], ["Si", 0.6667, 0.3333, 0.3832], ["Si", 0.8333, 0.6667, 0.3832], ["Si", 0.8333, 0.1667, 0.3832], ["C", 0.1667, 0.6667, 0.3692], ["C", 0.3333, 0.0, 0.3692], ["C", 0.1667, 0.1667, 0.3692], ["C", 0.3333, 0.5, 0.3692], ["C", 0.5, 0.8333, 0.3692], ["C", 0.5, 0.3333, 0.3692], ["C", 0.6667, 0.6667, 0.3692], ["C", 0.8333, 0.0, 0.3692], ["C", 0.6667, 0.1667, 0.3692], ["C", 0.8333, 0.5, 0.3692], ["C", 0.0, 0.8333, 0.3692], ["C", 0.0, 0.3333, 0.3692], ["H", 0.1667, 0.6667, 0.3456], ["H", 0.3333, 0.0, 0.3456], ["H", 0.1667, 0.1667, 0.3456], ["H", 0.3333, 0.5, 0.3456], ["H", 0.5, 0.8333, 0.3456], ["H", 0.5, 0.3333, 0.3456], ["H", 0.6667, 0.6667, 0.3456], ["H", 0.8333, 0.0, 0.3456], ["H", 0.6667, 0.1667, 0.3456], ["H", 0.8333, 0.5, 0.3456], ["H", 0.0, 0.8333, 0.3456], ["H", 0.0, 0.3333, 0.3456], ["Si", 0.9994, 0.501, 0.0005], ["Si", 0.165, 0.8374, 0.0019], ["Si", 0.0018, 0.9993, 0.0016], ["Si", 0.1627, 0.332, 0.0006], ["Si", 0.3364, 0.6697, 0.0002], ["Si", 0.3344, 0.1711, 0.9999], ["Si", 0.4987, 0.5072, 0.9975], ["Si", 0.6657, 0.8368, 0.0002], ["Si", 0.4987, 0.0016, 0.9992], ["Si", 0.6709, 0.3381, 0.9988], ["Si", 0.8321, 0.6668, 0.999], ["Si", 0.836, 0.1702, 0.9982], ["C", 0.1675, 0.669, 0.0132], ["C", 0.334, 0.0044, 0.0141], ["C", 0.1675, 0.1684, 0.0144], ["C", 0.3319, 0.5, 0.0134], ["C", 0.5005, 0.8366, 0.0143], ["C", 0.5021, 0.3393, 0.0116], ["C", 0.6656, 0.6687, 0.0128], ["C", 0.8343, 0.003, 0.0128], ["C", 0.6682, 0.1692, 0.0124], ["C", 0.8341, 0.5025, 0.0139], ["C", 0.9963, 0.8315, 0.015], ["C", 0.9986, 0.3345, 0.0142], ["Si", 0.1669, 0.6669, 0.0556], ["Si", 0.3338, 0.0011, 0.0558], ["Si", 0.1671, 0.167, 0.056], ["Si", 0.3335, 0.5, 0.0554], ["Si", 0.5001, 0.834, 0.0557], ["Si", 0.5005, 0.3348, 0.0549], ["Si", 0.6661, 0.6666, 0.0552], ["Si", 0.8332, 0.0007, 0.0554], ["Si", 0.6672, 0.1672, 0.0549], ["Si", 0.8333, 0.5003, 0.0556], ["Si", 0.9988, 0.8325, 0.0562], ["Si", 0.9993, 0.3332, 0.0558], ["C", 0.1667, 0.5, 0.0695], ["C", 0.3333, 0.8333, 0.0695], ["C", 0.1667, 1.0, 0.0695], ["C", 0.3333, 0.3333, 0.0695], ["C", 0.5, 0.6667, 0.0695], ["C", 0.5, 0.1667, 0.0695], ["C", 0.6667, 0.5, 0.0695], ["C", 0.8333, 0.8333, 0.0695], ["C", 0.6667, 1.0, 0.0695], ["C", 0.8333, 0.3333, 0.0695], ["C", 0.0, 0.6667, 0.0695], ["C", 0.0, 0.1667, 0.0695], ["Si", 0.1667, 0.5, 0.1113], ["Si", 0.3333, 0.8333, 0.1113], ["Si", 0.1667, 1.0, 0.1113], ["Si", 0.3333, 0.3333, 0.1113], ["Si", 0.5, 0.6667, 0.1113], ["Si", 0.5, 0.1667, 0.1113], ["Si", 0.6667, 0.5, 0.1113], ["Si", 0.8333, 0.8333, 0.1113], ["Si", 0.6667, 1.0, 0.1113], ["Si", 0.8333, 0.3333, 0.1113], ["Si", 0.0, 0.6667, 0.1113], ["Si", 0.0, 0.1667, 0.1113], ["C", 0.1667, 0.6667, 0.1253], ["C", 0.3333, 0.0, 0.1253], ["C", 0.1667, 0.1667, 0.1253], ["C", 0.3333, 0.5, 0.1253], ["C", 0.5, 0.8333, 0.1253], ["C", 0.5, 0.3333, 0.1253], ["C", 0.6667, 0.6667, 0.1253], ["C", 0.8333, 0.0, 0.1253], ["C", 0.6667, 0.1667, 0.1253], ["C", 0.8333, 0.5, 0.1253], ["C", 0.0, 0.8333, 0.1253], ["C", 0.0, 0.3333, 0.1253], ["Si", 0.1667, 0.6667, 0.167], ["Si", 0.3333, 0.0, 0.167], ["Si", 0.1667, 0.1667, 0.167], ["Si", 0.3333, 0.5, 0.167], ["Si", 0.5, 0.8333, 0.167], ["Si", 0.5, 0.3333, 0.167], ["Si", 0.6667, 0.6667, 0.167], ["Si", 0.8333, 0.0, 0.167], ["Si", 0.6667, 0.1667, 0.167], ["Si", 0.8333, 0.5, 0.167], ["Si", 0.0, 0.8333, 0.167], ["Si", 0.0, 0.3333, 0.167], ["C", 1.0, 0.5, 0.1808], ["C", 0.1667, 0.8333, 0.1808], ["C", 0.0, 0.0, 0.1808], ["C", 0.1667, 0.3333, 0.1808], ["C", 0.3333, 0.6667, 0.1808], ["C", 0.3333, 0.1667, 0.1808], ["C", 0.5, 0.5, 0.1808], ["C", 0.6667, 0.8333, 0.1808], ["C", 0.5, 1.0, 0.1808], ["C", 0.6667, 0.3333, 0.1808], ["C", 0.8333, 0.6667, 0.1808], ["C", 0.8333, 0.1667, 0.1808], ["Si", 1.0, 0.5, 0.2226], ["Si", 0.1667, 0.8333, 0.2226], ["Si", 0.0, 0.0, 0.2226], ["Si", 0.1667, 0.3333, 0.2226], ["Si", 0.3333, 0.6667, 0.2226], ["Si", 0.3333, 0.1667, 0.2226], ["Si", 0.5, 0.5, 0.2226], ["Si", 0.6667, 0.8333, 0.2226], ["Si", 0.5, 1.0, 0.2226], ["Si", 0.6667, 0.3333, 0.2226], ["Si", 0.8333, 0.6667, 0.2226], ["Si", 0.8333, 0.1667, 0.2226], ["C", 0.1667, 0.6667, 0.2366], ["C", 0.3333, 0.0, 0.2366], ["C", 0.1667, 0.1667, 0.2366], ["C", 0.3333, 0.5, 0.2366], ["C", 0.5, 0.8333, 0.2366], ["C", 0.5, 0.3333, 0.2366], ["C", 0.6667, 0.6667, 0.2366], ["C", 0.8333, 0.0, 0.2366], ["C", 0.6667, 0.1667, 0.2366], ["C", 0.8333, 0.5, 0.2366], ["C", 0.0, 0.8333, 0.2366], ["C", 0.0, 0.3333, 0.2366], ["H", 0.1667, 0.6667, 0.2602], ["H", 0.3333, 0.0, 0.2602], ["H", 0.1667, 0.1667, 0.2602], ["H", 0.3333, 0.5, 0.2602], ["H", 0.5, 0.8333, 0.2602], ["H", 0.5, 0.3333, 0.2602], ["H", 0.6667, 0.6667, 0.2602], ["H", 0.8333, 0.0, 0.2602], ["H", 0.6667, 0.1667, 0.2602], ["H", 0.8333, 0.5, 0.2602], ["H", 0.0, 0.8333, 0.2602], ["H", 0.0, 0.3333, 0.2602], ["O", 0.4815, 0.9963, 0.8746], ["O", 0.9072, 0.3077, 0.9041], ["O", 0.6941, 0.2737, 0.7137], ["O", 0.1111, 0.8469, 0.7508], ["La", 0.3346, 0.3314, 0.7679], ["O", 0.9489, 0.1502, 0.8248], ["Al", 0.9715, 0.8619, 0.6676], ["Al", 0.5164, 0.0567, 0.7925], ["O", 0.7162, 0.0313, 0.6897], ["O", 0.6713, 0.5855, 0.8499], ["O", 0.4925, 0.0028, 0.9635], ["O", 0.8529, 0.1696, 0.6411], ["O", 0.4202, 0.7359, 0.9121], ["O", 0.6334, 0.2304, 0.7766], ["Al", 0.6977, 0.4373, 0.7707], ["O", 0.0302, 0.5129, 0.863], ["Al", 0.3341, 0.3575, 0.6627], ["Al", 0.1602, 0.007, 0.7291], ["O", 0.6907, 0.3714, 0.6426], ["O", 0.6024, 0.6604, 0.6902], ["O", 0.7456, 0.3275, 0.8552], ["O", 0.8861, 0.8664, 0.8707], ["O", 0.4145, 0.6713, 0.7914], ["Al", 0.5314, 0.8684, 0.8879], ["La", 0.8515, 0.9584, 0.927], ["O", 0.8527, 0.159, 0.7485], ["O", 0.6914, 0.4048, 0.9068], ["Al", 0.5303, 0.7998, 0.8196], ["Al", 0.4841, 0.6811, 0.6624], ["La", 0.1861, 0.55, 0.8188], ["O", 0.6437, 0.8366, 0.7431], ["O", 0.4826, 0.8071, 0.6895], ["O", 0.8196, 0.6232, 0.7854], ["Al", 0.5328, 0.5136, 0.7133], ["O", 0.2754, 0.4724, 0.6849], ["O", 0.4902, 0.5252, 0.9602], ["Al", 0.8736, 0.0625, 0.6688], ["O", 0.9959, 0.4916, 0.9637], ["O", 0.6434, 0.8216, 0.6414], ["Al", 0.2287, 0.5135, 0.7209], ["La", 0.7649, 0.1243, 0.855], ["O", 0.8551, 0.1821, 0.9614], ["O", 0.2695, 0.9694, 0.9175], ["O", 0.1777, 0.893, 0.8622], ["O", 0.1593, 0.8504, 0.966], ["O", 0.5882, 0.4238, 0.7392], ["O", 0.4408, 0.3468, 0.6925], ["Al", 0.6713, 0.8478, 0.7037], ["O", 0.4172, 0.0765, 0.8215], ["O", 0.3528, 0.6754, 0.9644], ["O", 0.6598, 0.8355, 0.9636], ["O", 0.5696, 0.4355, 0.7988], ["Al", 0.1755, 0.0082, 0.9465], ["O", 0.0481, 0.0701, 0.7436], ["Al", 0.5147, 0.6987, 0.9418], ["O", 0.1513, 0.3601, 0.744], ["Al", 0.2255, 0.0569, 0.888], ["Al", 0.0798, 0.4164, 0.8866], ["O", 0.392, 0.2264, 0.8912], ["O", 0.9989, 0.8817, 0.8089], ["O", 0.4739, 0.5059, 0.6417], ["Al", 0.0053, 0.758, 0.7845], ["O", 0.8576, 0.4388, 0.7535], ["O", 0.3227, 0.1805, 0.6437], ["O", 0.8276, 0.6555, 0.9629], ["Al", 0.2944, 0.0181, 0.6648], ["O", 0.1292, 0.6987, 0.7912], ["La", 0.1959, 0.7153, 0.9291], ["O", 0.9946, 0.4865, 0.6437], ["O", 0.3398, 0.1474, 0.7373], ["O", 0.692, 0.0129, 0.9033], ["O", 0.3244, 0.1702, 0.9628], ["O", 0.42, 0.5484, 0.7371], ["O", 0.0141, 0.215, 0.689], ["O", 0.8565, 0.9028, 0.6896], ["O", 0.6535, 0.7178, 0.9111], ["O", 0.8593, 0.5746, 0.6925], ["Al", 0.012, 0.2026, 0.7282], ["O", 0.1432, 0.3199, 0.9644], ["Al", 0.6872, 0.617, 0.8113], ["La", 0.5327, 0.3195, 0.8497], ["O", 0.1671, 0.8686, 0.6422], ["Al", 0.3456, 0.9281, 0.847], ["Al", 0.0847, 0.3942, 0.6696], ["O", 0.1548, 0.1022, 0.8539], ["Al", 0.0334, 0.9161, 0.8466], ["O", 0.3367, 0.6647, 0.6406], ["Al", 0.8568, 0.4463, 0.886], ["Al", 0.5416, 0.9873, 0.678], ["Al", 0.5001, 0.2357, 0.7132], ["Al", 0.8464, 0.5217, 0.6565], ["O", 0.4792, 0.0011, 0.642], ["O", 0.9827, 0.998, 0.6417], ["O", 0.3583, 0.7771, 0.8362], ["Al", 0.8794, 0.4574, 0.7146], ["O", 0.4206, 0.9266, 0.7662], ["O", 0.1785, 0.3606, 0.8668], ["La", 0.3112, 0.3498, 0.9254], ["O", 0.6008, 0.8127, 0.8579], ["O", 0.9473, 0.5899, 0.9131], ["O", 0.6278, 0.9935, 0.8095], ["La", 0.5488, 0.1482, 0.9244], ["Al", 0.7023, 0.7314, 0.8732], ["Al", 0.128, 0.2343, 0.8382], ["O", 0.8694, 0.6913, 0.6421], ["O", 0.4388, 0.0702, 0.6911], ["Al", 0.0024, 0.3466, 0.9445], ["O", 0.1637, 0.4645, 0.9206], ["O", 0.2813, 0.6807, 0.739], ["Al", 0.7523, 0.2426, 0.7482], ["O", 0.1397, 0.9627, 0.6903], ["O", 0.0156, 0.9926, 0.9657], ["O", 0.6782, 0.7717, 0.8064], ["O", 0.1222, 0.0919, 0.9157], ["O", 0.2384, 0.3494, 0.8106], ["Al", 0.7981, 0.5116, 0.9391], ["La", 0.8434, 0.9796, 0.7817], ["Al", 0.4611, 0.7219, 0.7539], ["O", 0.6846, 0.3518, 0.9624], ["O", 0.0441, 0.4664, 0.7031], ["O", 0.17, 0.3341, 0.6406], ["Al", 0.2435, 0.7945, 0.7603]]}, "structure_after_r2scan": {"lattice_angstrom": [[9.228, 5.328, 0.0], [-9.228, 5.328, 0.0], [0.0, 0.0, 45.235]], "sites_fractional": [["Si", 0.0008, 0.4965, 0.6062], ["Si", 0.1647, 0.8358, 0.6058], ["Si", 0.995, 0.9984, 0.6051], ["Si", 0.1662, 0.3316, 0.6038], ["Si", 0.3316, 0.6645, 0.6056], ["Si", 0.33, 0.1659, 0.6058], ["Si", 0.4949, 0.4983, 0.6053], ["Si", 0.6603, 0.8294, 0.6061], ["Si", 0.4958, 0.9966, 0.6062], ["Si", 0.6672, 0.336, 0.6071], ["Si", 0.8374, 0.6709, 0.6052], ["Si", 0.8363, 0.1662, 0.6069], ["C", 0.1645, 0.6671, 0.5931], ["C", 0.3322, 0.0009, 0.5921], ["C", 0.1642, 0.1637, 0.5916], ["C", 0.3313, 0.4986, 0.5904], ["C", 0.4973, 0.8328, 0.5915], ["C", 0.4981, 0.3321, 0.5929], ["C", 0.666, 0.6643, 0.5928], ["C", 0.8289, 0.9974, 0.5921], ["C", 0.6665, 0.1665, 0.5941], ["C", 0.8352, 0.5015, 0.5923], ["C", 0.9997, 0.8353, 0.5912], ["C", 0.9998, 0.3325, 0.5916], ["Si", 0.1661, 0.6667, 0.5507], ["Si", 0.3331, 0.0002, 0.5503], ["Si", 0.1662, 0.1658, 0.5499], ["Si", 0.333, 0.4999, 0.5496], ["Si", 0.4997, 0.8335, 0.5502], ["Si", 0.4996, 0.3329, 0.5505], ["Si", 0.6665, 0.6661, 0.5505], ["Si", 0.832, 0.9994, 0.5504], ["Si", 0.6667, 0.1664, 0.5511], ["Si", 0.8339, 0.5003, 0.5504], ["Si", 0.9999, 0.8336, 0.5498], ["Si", 0.9999, 0.3334, 0.55], ["C", 0.1667, 0.5, 0.5364], ["C", 0.3333, 0.8333, 0.5364], ["C", 0.1667, 1.0, 0.5364], ["C", 0.3333, 0.3333, 0.5364], ["C", 0.5, 0.6667, 0.5364], ["C", 0.5, 0.1667, 0.5364], ["C", 0.6667, 0.5, 0.5364], ["C", 0.8333, 0.8333, 0.5364], ["C", 0.6667, 1.0, 0.5364], ["C", 0.8333, 0.3333, 0.5364], ["C", 0.0, 0.6667, 0.5364], ["C", 0.0, 0.1667, 0.5364], ["Si", 0.1667, 0.5, 0.4945], ["Si", 0.3333, 0.8333, 0.4945], ["Si", 0.1667, 1.0, 0.4945], ["Si", 0.3333, 0.3333, 0.4945], ["Si", 0.5, 0.6667, 0.4945], ["Si", 0.5, 0.1667, 0.4945], ["Si", 0.6667, 0.5, 0.4945], ["Si", 0.8333, 0.8333, 0.4945], ["Si", 0.6667, 1.0, 0.4945], ["Si", 0.8333, 0.3333, 0.4945], ["Si", 0.0, 0.6667, 0.4945], ["Si", 0.0, 0.1667, 0.4945], ["C", 0.1667, 0.6667, 0.4806], ["C", 0.3333, 0.0, 0.4806], ["C", 0.1667, 0.1667, 0.4806], ["C", 0.3333, 0.5, 0.4806], ["C", 0.5, 0.8333, 0.4806], ["C", 0.5, 0.3333, 0.4806], ["C", 0.6667, 0.6667, 0.4806], ["C", 0.8333, 0.0, 0.4806], ["C", 0.6667, 0.1667, 0.4806], ["C", 0.8333, 0.5, 0.4806], ["C", 0.0, 0.8333, 0.4806], ["C", 0.0, 0.3333, 0.4806], ["Si", 0.1667, 0.6667, 0.4388], ["Si", 0.3333, 0.0, 0.4388], ["Si", 0.1667, 0.1667, 0.4388], ["Si", 0.3333, 0.5, 0.4388], ["Si", 0.5, 0.8333, 0.4388], ["Si", 0.5, 0.3333, 0.4388], ["Si", 0.6667, 0.6667, 0.4388], ["Si", 0.8333, 0.0, 0.4388], ["Si", 0.6667, 0.1667, 0.4388], ["Si", 0.8333, 0.5, 0.4388], ["Si", 0.0, 0.8333, 0.4388], ["Si", 0.0, 0.3333, 0.4388], ["C", 1.0, 0.5, 0.425], ["C", 0.1667, 0.8333, 0.425], ["C", 0.0, 0.0, 0.425], ["C", 0.1667, 0.3333, 0.425], ["C", 0.3333, 0.6667, 0.425], ["C", 0.3333, 0.1667, 0.425], ["C", 0.5, 0.5, 0.425], ["C", 0.6667, 0.8333, 0.425], ["C", 0.5, 1.0, 0.425], ["C", 0.6667, 0.3333, 0.425], ["C", 0.8333, 0.6667, 0.425], ["C", 0.8333, 0.1667, 0.425], ["Si", 1.0, 0.5, 0.3832], ["Si", 0.1667, 0.8333, 0.3832], ["Si", 0.0, 0.0, 0.3832], ["Si", 0.1667, 0.3333, 0.3832], ["Si", 0.3333, 0.6667, 0.3832], ["Si", 0.3333, 0.1667, 0.3832], ["Si", 0.5, 0.5, 0.3832], ["Si", 0.6667, 0.8333, 0.3832], ["Si", 0.5, 1.0, 0.3832], ["Si", 0.6667, 0.3333, 0.3832], ["Si", 0.8333, 0.6667, 0.3832], ["Si", 0.8333, 0.1667, 0.3832], ["C", 0.1667, 0.6667, 0.3692], ["C", 0.3333, 0.0, 0.3692], ["C", 0.1667, 0.1667, 0.3692], ["C", 0.3333, 0.5, 0.3692], ["C", 0.5, 0.8333, 0.3692], ["C", 0.5, 0.3333, 0.3692], ["C", 0.6667, 0.6667, 0.3692], ["C", 0.8333, 0.0, 0.3692], ["C", 0.6667, 0.1667, 0.3692], ["C", 0.8333, 0.5, 0.3692], ["C", 0.0, 0.8333, 0.3692], ["C", 0.0, 0.3333, 0.3692], ["H", 0.1667, 0.6667, 0.3456], ["H", 0.3333, 0.0, 0.3456], ["H", 0.1667, 0.1667, 0.3456], ["H", 0.3333, 0.5, 0.3456], ["H", 0.5, 0.8333, 0.3456], ["H", 0.5, 0.3333, 0.3456], ["H", 0.6667, 0.6667, 0.3456], ["H", 0.8333, 0.0, 0.3456], ["H", 0.6667, 0.1667, 0.3456], ["H", 0.8333, 0.5, 0.3456], ["H", 0.0, 0.8333, 0.3456], ["H", 0.0, 0.3333, 0.3456], ["Si", 0.0047, 0.5004, 0.0001], ["Si", 0.1655, 0.8321, 0.0018], ["Si", 0.0039, 0.9973, 0.0014], ["Si", 0.1641, 0.3288, 0.0015], ["Si", 0.336, 0.667, 0.0001], ["Si", 0.3341, 0.1664, 0.0007], ["Si", 0.4985, 0.5035, 0.9987], ["Si", 0.666, 0.8336, 0.9996], ["Si", 0.5007, 0.0005, 0.9995], ["Si", 0.672, 0.3379, 0.9989], ["Si", 0.8319, 0.6658, 0.9992], ["Si", 0.836, 0.1689, 0.9991], ["C", 0.1692, 0.6669, 0.0138], ["C", 0.3342, 0.0004, 0.0142], ["C", 0.1683, 0.1656, 0.0149], ["C", 0.3322, 0.4982, 0.0138], ["C", 0.5015, 0.8346, 0.0139], ["C", 0.5023, 0.3364, 0.012], ["C", 0.6659, 0.6669, 0.0133], ["C", 0.835, 0.0005, 0.0124], ["C", 0.6687, 0.1689, 0.0129], ["C", 0.8371, 0.502, 0.0133], ["C", 0.9976, 0.8293, 0.0149], ["C", 0.9999, 0.3328, 0.0146], ["Si", 0.1671, 0.6665, 0.0556], ["Si", 0.3336, 0.0001, 0.0557], ["Si", 0.167, 0.1663, 0.0561], ["Si", 0.3333, 0.4997, 0.0555], ["Si", 0.5003, 0.8336, 0.0555], ["Si", 0.5004, 0.3342, 0.055], ["Si", 0.6662, 0.6665, 0.0553], ["Si", 0.8333, 0.0, 0.0552], ["Si", 0.6673, 0.1673, 0.0551], ["Si", 0.8342, 0.5004, 0.0553], ["Si", 0.9989, 0.832, 0.056], ["Si", 0.9995, 0.3331, 0.0559], ["C", 0.1667, 0.5, 0.0695], ["C", 0.3333, 0.8333, 0.0695], ["C", 0.1667, 1.0, 0.0695], ["C", 0.3333, 0.3333, 0.0695], ["C", 0.5, 0.6667, 0.0695], ["C", 0.5, 0.1667, 0.0695], ["C", 0.6667, 0.5, 0.0695], ["C", 0.8333, 0.8333, 0.0695], ["C", 0.6667, 1.0, 0.0695], ["C", 0.8333, 0.3333, 0.0695], ["C", 0.0, 0.6667, 0.0695], ["C", 0.0, 0.1667, 0.0695], ["Si", 0.1667, 0.5, 0.1113], ["Si", 0.3333, 0.8333, 0.1113], ["Si", 0.1667, 1.0, 0.1113], ["Si", 0.3333, 0.3333, 0.1113], ["Si", 0.5, 0.6667, 0.1113], ["Si", 0.5, 0.1667, 0.1113], ["Si", 0.6667, 0.5, 0.1113], ["Si", 0.8333, 0.8333, 0.1113], ["Si", 0.6667, 1.0, 0.1113], ["Si", 0.8333, 0.3333, 0.1113], ["Si", 0.0, 0.6667, 0.1113], ["Si", 0.0, 0.1667, 0.1113], ["C", 0.1667, 0.6667, 0.1253], ["C", 0.3333, 0.0, 0.1253], ["C", 0.1667, 0.1667, 0.1253], ["C", 0.3333, 0.5, 0.1253], ["C", 0.5, 0.8333, 0.1253], ["C", 0.5, 0.3333, 0.1253], ["C", 0.6667, 0.6667, 0.1253], ["C", 0.8333, 0.0, 0.1253], ["C", 0.6667, 0.1667, 0.1253], ["C", 0.8333, 0.5, 0.1253], ["C", 0.0, 0.8333, 0.1253], ["C", 0.0, 0.3333, 0.1253], ["Si", 0.1667, 0.6667, 0.167], ["Si", 0.3333, 0.0, 0.167], ["Si", 0.1667, 0.1667, 0.167], ["Si", 0.3333, 0.5, 0.167], ["Si", 0.5, 0.8333, 0.167], ["Si", 0.5, 0.3333, 0.167], ["Si", 0.6667, 0.6667, 0.167], ["Si", 0.8333, 0.0, 0.167], ["Si", 0.6667, 0.1667, 0.167], ["Si", 0.8333, 0.5, 0.167], ["Si", 0.0, 0.8333, 0.167], ["Si", 0.0, 0.3333, 0.167], ["C", 1.0, 0.5, 0.1808], ["C", 0.1667, 0.8333, 0.1808], ["C", 0.0, 0.0, 0.1808], ["C", 0.1667, 0.3333, 0.1808], ["C", 0.3333, 0.6667, 0.1808], ["C", 0.3333, 0.1667, 0.1808], ["C", 0.5, 0.5, 0.1808], ["C", 0.6667, 0.8333, 0.1808], ["C", 0.5, 1.0, 0.1808], ["C", 0.6667, 0.3333, 0.1808], ["C", 0.8333, 0.6667, 0.1808], ["C", 0.8333, 0.1667, 0.1808], ["Si", 1.0, 0.5, 0.2226], ["Si", 0.1667, 0.8333, 0.2226], ["Si", 0.0, 0.0, 0.2226], ["Si", 0.1667, 0.3333, 0.2226], ["Si", 0.3333, 0.6667, 0.2226], ["Si", 0.3333, 0.1667, 0.2226], ["Si", 0.5, 0.5, 0.2226], ["Si", 0.6667, 0.8333, 0.2226], ["Si", 0.5, 1.0, 0.2226], ["Si", 0.6667, 0.3333, 0.2226], ["Si", 0.8333, 0.6667, 0.2226], ["Si", 0.8333, 0.1667, 0.2226], ["C", 0.1667, 0.6667, 0.2366], ["C", 0.3333, 0.0, 0.2366], ["C", 0.1667, 0.1667, 0.2366], ["C", 0.3333, 0.5, 0.2366], ["C", 0.5, 0.8333, 0.2366], ["C", 0.5, 0.3333, 0.2366], ["C", 0.6667, 0.6667, 0.2366], ["C", 0.8333, 0.0, 0.2366], ["C", 0.6667, 0.1667, 0.2366], ["C", 0.8333, 0.5, 0.2366], ["C", 0.0, 0.8333, 0.2366], ["C", 0.0, 0.3333, 0.2366], ["H", 0.1667, 0.6667, 0.2602], ["H", 0.3333, 0.0, 0.2602], ["H", 0.1667, 0.1667, 0.2602], ["H", 0.3333, 0.5, 0.2602], ["H", 0.5, 0.8333, 0.2602], ["H", 0.5, 0.3333, 0.2602], ["H", 0.6667, 0.6667, 0.2602], ["H", 0.8333, 0.0, 0.2602], ["H", 0.6667, 0.1667, 0.2602], ["H", 0.8333, 0.5, 0.2602], ["H", 0.0, 0.8333, 0.2602], ["H", 0.0, 0.3333, 0.2602], ["O", 0.5053, 0.9883, 0.8747], ["O", 0.9027, 0.3182, 0.9105], ["O", 0.6891, 0.2465, 0.7131], ["O", 0.1079, 0.8184, 0.751], ["La", 0.3319, 0.3088, 0.7692], ["O", 0.9368, 0.0897, 0.8167], ["Al", 0.9778, 0.8522, 0.6668], ["Al", 0.5147, 0.0262, 0.7919], ["O", 0.7125, 0.011, 0.6889], ["O", 0.6721, 0.5539, 0.8492], ["O", 0.5048, 0.0066, 0.9638], ["O", 0.8645, 0.1698, 0.6425], ["O", 0.4308, 0.734, 0.9124], ["O", 0.6323, 0.1977, 0.7755], ["Al", 0.6934, 0.4025, 0.77], ["O", 0.0545, 0.5314, 0.8712], ["Al", 0.3323, 0.3408, 0.6627], ["Al", 0.1627, 0.9819, 0.7295], ["O", 0.6845, 0.3634, 0.6425], ["O", 0.5952, 0.6381, 0.6902], ["O", 0.7749, 0.3184, 0.8573], ["O", 0.8862, 0.8238, 0.872], ["O", 0.4028, 0.6436, 0.7917], ["Al", 0.5489, 0.8551, 0.8872], ["La", 0.8585, 0.898, 0.926], ["O", 0.8489, 0.125, 0.7473], ["O", 0.6843, 0.3907, 0.9059], ["Al", 0.5285, 0.7703, 0.8192], ["Al", 0.4806, 0.664, 0.6618], ["La", 0.1829, 0.5306, 0.822], ["O", 0.6326, 0.8073, 0.7421], ["O", 0.479, 0.7882, 0.6892], ["O", 0.8138, 0.5901, 0.7841], ["Al", 0.5309, 0.4906, 0.7132], ["O", 0.2683, 0.447, 0.6851], ["O", 0.4899, 0.5171, 0.9615], ["Al", 0.8702, 0.042, 0.6684], ["O", 0.0191, 0.4943, 0.9636], ["O", 0.6414, 0.8126, 0.6417], ["Al", 0.2178, 0.4821, 0.7204], ["La", 0.7808, 0.1036, 0.8508], ["O", 0.8502, 0.185, 0.9623], ["O", 0.2684, 0.9518, 0.9168], ["O", 0.19, 0.8797, 0.8621], ["O", 0.161, 0.8367, 0.9657], ["O", 0.5844, 0.3963, 0.7389], ["O", 0.4378, 0.3252, 0.6924], ["Al", 0.6664, 0.8259, 0.7027], ["O", 0.4281, 0.0556, 0.8221], ["O", 0.3489, 0.6679, 0.9641], ["O", 0.6588, 0.8257, 0.9628], ["O", 0.568, 0.3983, 0.7991], ["Al", 0.1842, 0.9962, 0.9465], ["O", 0.0491, 0.0421, 0.7439], ["Al", 0.5083, 0.6854, 0.9427], ["O", 0.1471, 0.3314, 0.7442], ["Al", 0.2257, 0.0413, 0.8875], ["Al", 0.0597, 0.3866, 0.8875], ["O", 0.3806, 0.2185, 0.8876], ["O", 0.9947, 0.8399, 0.8098], ["O", 0.47, 0.4934, 0.6417], ["Al", 0.9999, 0.7223, 0.7841], ["O", 0.8538, 0.4061, 0.7528], ["O", 0.3213, 0.1682, 0.6436], ["O", 0.8199, 0.6588, 0.9629], ["Al", 0.2975, 0.0046, 0.664], ["O", 0.121, 0.6597, 0.7902], ["La", 0.1927, 0.7036, 0.9258], ["O", 0.9885, 0.4785, 0.6434], ["O", 0.3395, 0.125, 0.7386], ["O", 0.7226, 0.9909, 0.9011], ["O", 0.3226, 0.1597, 0.9639], ["O", 0.417, 0.5195, 0.7378], ["O", 0.0149, 0.1864, 0.6893], ["O", 0.8535, 0.8812, 0.6892], ["O", 0.643, 0.6737, 0.9106], ["O", 0.849, 0.5486, 0.6935], ["Al", 0.0112, 0.1719, 0.7283], ["O", 0.1456, 0.3119, 0.9655], ["Al", 0.6828, 0.5813, 0.8106], ["La", 0.5477, 0.2923, 0.8516], ["O", 0.1605, 0.8596, 0.642], ["Al", 0.3596, 0.9131, 0.8485], ["Al", 0.0722, 0.3605, 0.6692], ["O", 0.1367, 0.0717, 0.8542], ["Al", 0.0328, 0.8829, 0.8469], ["O", 0.3351, 0.6537, 0.6407], ["Al", 0.8637, 0.4515, 0.888], ["Al", 0.5365, 0.9675, 0.6779], ["Al", 0.4968, 0.2144, 0.7137], ["Al", 0.8416, 0.5103, 0.6567], ["O", 0.4701, 0.9876, 0.6424], ["O", 0.9793, 0.9867, 0.6418], ["O", 0.3635, 0.7564, 0.8382], ["Al", 0.8696, 0.4271, 0.7138], ["O", 0.4118, 0.8936, 0.7666], ["O", 0.0497, 0.2804, 0.8589], ["La", 0.3235, 0.3278, 0.9276], ["O", 0.6034, 0.783, 0.8575], ["O", 0.9301, 0.6, 0.9142], ["O", 0.6249, 0.9609, 0.8083], ["La", 0.6324, 0.148, 0.9271], ["Al", 0.699, 0.6966, 0.8726], ["Al", 0.1042, 0.1903, 0.8344], ["O", 0.8683, 0.6812, 0.6424], ["O", 0.4345, 0.0493, 0.6918], ["Al", 0.0121, 0.3404, 0.9459], ["O", 0.1721, 0.4266, 0.9173], ["O", 0.2741, 0.6497, 0.7381], ["Al", 0.7502, 0.21, 0.747], ["O", 0.1419, 0.9467, 0.6905], ["O", 0.0218, 0.9865, 0.9658], ["O", 0.6651, 0.73, 0.8052], ["O", 0.1218, 0.0715, 0.9158], ["O", 0.2389, 0.3306, 0.8141], ["Al", 0.7742, 0.5136, 0.9376], ["La", 0.8331, 0.9309, 0.7779], ["Al", 0.4517, 0.691, 0.7538], ["O", 0.6868, 0.3552, 0.9623], ["O", 0.0325, 0.4327, 0.7025], ["O", 0.1689, 0.3213, 0.6402], ["Al", 0.2367, 0.7612, 0.7599]]}, "definitions": "The barrier for holes is the channel's valence edge less the insulator's, and that for electrons is the insulator's conduction edge less the channel's. By our own rule, the glass's valence edge passes over one filled level for every 20 anions, which in oxides usually puts it 0.2 to 0.7 eV under the highest, and with nitrogen can put it further. Its conduction edge passes over up to as many empty levels that are spread over fewer than ten atoms.", "run_times": ["r²SCAN and HSE06 on the channel's crystal (8 atoms): 8 s on 16 vCPUs (Intel Xeon).", "melt, quench and vibrations of the glass with PET-MAD, 6 runs (115 atoms): 1,783 to 2,730 s each on 4 vCPUs (AMD EPYC).", "r²SCAN relaxation of the glass in the DFT code, 6 runs (115 atoms): 101 to 402 s each on 16 vCPUs (AMD EPYC, Intel Xeon).", "levels of the glass in the DFT code, once with HSE06 and twice with dielectric-dependent PBE0, 6 runs (115 atoms): 206 to 384 s each on 16 vCPUs (AMD EPYC, Intel Xeon).", "melt and quench of the insulator on the channel with PET-MAD, 10 runs (290 atoms): 1,241 to 2,202 s each on 16 vCPUs (AMD EPYC).", "r²SCAN relaxation of the stack in the DFT code, 10 runs (386 atoms): 205 to 325 s each on 16 vCPUs (AMD EPYC, Intel Xeon)."]}